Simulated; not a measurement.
{"formula": "C13H14Cl2N2O2RuS", "space_group": "P-1", "property": "spin–orbit splittings at the band edges", "method": {"name": "r²SCAN with spin–orbit coupling", "program": "dft", "known_error": "In our tests on 11 semiconductors with no atom heavier than tellurium, r²SCAN's split-off energies were typically 5% under the measured ones (in Carrier and Wei, arXiv:cond-mat/0403409), while its gaps are usually too narrow, and its spin splittings have had only one test against measurement (Sakano et al., arXiv:1205.3005)."}, "notes": ["The bands, and so the gap, were made self-consistent with spin–orbit coupling, with no atom moved.", "The crystal has an inversion, which with time reversal keeps every level twofold, so no band's spins are split.", "Coordinates of k are in the reciprocal axes of the conventional cell.", "The remaining notes are on the crystal's structure and ground state.", "In a crystal of molecules, the gap in r²SCAN+rVV10 was typically 35 to 45% narrower than by G₀W₀ in our tests."], "values": {"r²SCAN_gap_without_the_coupling_eV": 2.2, "r²SCAN_gap_with_the_coupling_eV": 2.19, "valence_top_at": "zone-boundary point k = (0.5, 0, 0)", "conduction_bottom_at": "near k = (−0.42, 0.08, 0.33)", "valence_spin_splitting_meV": 0, "valence_spin_splitting_coefficient_α_eV_Å": 0, "conduction_spin_splitting_meV": 0, "conduction_spin_splitting_coefficient_α_eV_Å": 0}, "structure": {"cell": {"a": 8.443, "b": 8.888, "c": 11.766, "alpha": 98.97, "beta": 95.79, "gamma": 114.81}, "sites": [["N", "2i", 0.0216, 0.2384, 0.2372], ["N", "2i", 0.318, 0.8427, 0.8836], ["H", "2i", -0.0249, 0.8598, 0.3774], ["H", "2i", 0.0092, 0.6848, 0.4138], ["H", "2i", 0.0489, 0.4703, 0.3212], ["H", "2i", 0.0552, 0.4204, 0.9822], ["H", "2i", 0.1209, 0.7925, 0.3075], ["H", "2i", 0.1643, 0.8802, 0.0838], ["H", "2i", 0.174, 0.1542, 0.4464], ["H", "2i", 0.3366, 0.1385, 0.147], ["H", "2i", 0.3721, 0.62, 0.3151], ["H", "2i", 0.3653, 0.5096, 0.9546], ["H", "2i", 0.3713, 0.1569, 0.3964], ["H", "2i", 0.3825, 0.2401, 0.5461], ["H", "2i", 0.4605, 0.2967, 0.8665], ["H", "2i", 0.5202, 0.4457, 0.2306], ["Ru", "2i", 0.2469, 0.8912, 0.7592], ["C", "2i", 0.0272, 0.8425, 0.0928], ["C", "2i", 0.0258, 0.0371, 0.8564], ["C", "2i", 0.0692, 0.8062, 0.3877], ["C", "2i", 0.0962, 0.1419, 0.1873], ["C", "2i", 0.0953, 0.3268, 0.9424], ["C", "2i", 0.1194, 0.4047, 0.2819], ["C", "2i", 0.2031, 0.0866, 0.8425], ["C", "2i", 0.2768, 0.2164, 0.1839], ["C", "2i", 0.2702, 0.3768, 0.9273], ["C", "2i", 0.2988, 0.4847, 0.2796], ["C", "2i", 0.2977, 0.1449, 0.4682], ["C", "2i", 0.3241, 0.2571, 0.878], ["C", "2i", 0.3789, 0.3883, 0.2306], ["O", "2i", 0.159, 0.9479, 0.6093], ["O", "2i", 0.3746, 0.807, 0.9634], ["S", "2i", 0.2531, 0.9435, 0.5018], ["Cl", "2i", 0.2557, 0.6484, 0.6237], ["Cl", "2i", 0.4575, 0.9282, 0.2602]], "relaxed_in": "r²SCAN+rVV10", "starting_structure": "a measured one from the Crystallography Open Database"}, "ground_state": {"method": "r²SCAN+rVV10", "program": "dft", "energy_above_hull_meV_per_atom": 301, "magnetic_order": "none"}, "notes_on_the_results": {"notes": ["Without the coupling, neither edge is a threefold level that lies clear of the other bands, so no split-off energy is given."]}, "run_times": {"this_property": ["r²SCAN single point, 2 runs (70 atoms): 18 s (18 k-points) and 35 s (60 k-points) on 16 vCPUs (Intel Xeon).", "r²SCAN single point with band energies, 2 runs (70 atoms, 18 k-points): 45 s (bands at 45 k-points) and 1.7 min (bands at 96 k-points) on 16 vCPUs (Intel Xeon).", "r²SCAN+SOC single point with band energies (70 atoms, 18 k-points, with a search for the band edges over many further k-points): 47 s on 16 vCPUs (Intel Xeon).", "Together these used 66 vCPU-minutes."]}}